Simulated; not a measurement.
{"formula": "SrGeO3", "space_group": "Pm-3m", "property": "permittivity and refractive index", "units": {}, "notes": ["The starting structure is a measured one from the Crystallography Open Database, with 5 atoms in the primitive cell.", "A method without structure_from relaxed the crystal itself. Its time sums all of its runs on this crystal, with any search of magnetic orders. A method with structure_from starts from that ground state, whose runs its time leaves out, and so does one with relaxed_again_from, which then relaxes the crystal by its own method. Runs on elements and free atoms, which many crystals share, are mostly left out too. Machines differ, so like runs' times can differ severalfold. K-points are counted before symmetry."], "caution": "Some of these results are doubtful; see the notes after them.", "calculated": {"the local density approximation": [{"method": "LDA", "program": "our DFT code", "structure_from": "LDA", "calculation": "the dielectric response", "qualified_as": {"refractive index": "of the electrons alone, at long wavelengths", "birefringence": "of the electrons alone, at long wavelengths; in size"}, "caution": "Some of these results are doubtful; see the notes after them.", "values": {"static permittivity": 21.1, "electronic permittivity": 4.68, "refractive index": 2.16, "birefringence": 0.0}, "vCPU_hours": 0.022, "longest_run": "Our DFT code, LDA DFPT Γ-point phonons, permittivity and Born charges with their ground state (5 atoms, 500 k-points, 500-point k-mesh for the density and further k-points of its own for the field's response): 20 s on 4 vCPUs (AMD EPYC)", "notes_on_the_results": {"notes": ["In LDA, whose gaps are usually too narrow, the least direct gap is only 1.33 eV, so the index and the figures that follow from it may be too large."]}}], "GGAs": [{"method": "PBEsol", "program": "our DFT code", "structure_from": "PBEsol", "calculation": "the dielectric response", "qualified_as": {"refractive index": "of the electrons alone, at long wavelengths", "birefringence": "of the electrons alone, at long wavelengths; in size"}, "caution": "Some of these results are doubtful; see the notes after them.", "values": {"static permittivity": 23.3, "electronic permittivity": 4.98, "refractive index": 2.23, "birefringence": 0.0}, "vCPU_hours": 0.029, "longest_run": "Our DFT code, PBEsol DFPT Γ-point phonons, permittivity and Born charges with their ground state (5 atoms, 500 k-points, 1,372-point k-mesh for the density and further k-points of its own for the field's response): 26 s on 4 vCPUs (AMD EPYC)", "notes_on_the_results": {"notes": ["In PBEsol, whose gaps are usually too narrow, the least direct gap is only 1.01 eV, so the index and the figures that follow from it may be too large."]}}], "GGAs with dispersion forces": [{"method": "revPBE+D3", "program": "our DFT code", "structure_from": "revPBE+D3", "calculation": "the dielectric response", "qualified_as": {"refractive index": "of the electrons alone, at long wavelengths", "birefringence": "of the electrons alone, at long wavelengths; in size"}, "caution": "Some of these results are doubtful; see the notes after them.", "values": {"static permittivity": 24.1, "electronic permittivity": 5.1, "refractive index": 2.26, "birefringence": 0.0}, "vCPU_hours": 0.039, "longest_run": "Our DFT code, revPBE+D3 DFPT Γ-point phonons, permittivity and Born charges with their ground state (5 atoms, 500 k-points, 1,372-point k-mesh for the density and further k-points of its own for the field's response): 35 s on 4 vCPUs (AMD EPYC)", "notes_on_the_results": {"notes": ["In revPBE+D3, whose gaps are usually too narrow, the least direct gap is only 0.87 eV, so the index and the figures that follow from it may be too large."]}}], "meta-GGAs": [{"method": "r²SCAN", "program": "our DFT code", "structure_from": "r²SCAN", "calculation": "the dielectric response", "qualified_as": {"refractive index": "of the electrons alone, at long wavelengths", "birefringence": "of the electrons alone, at long wavelengths; in size"}, "values": {"static permittivity": 20.4, "electronic permittivity": 4.28, "refractive index": 2.07, "birefringence": 0.0}, "vCPU_hours": 0.029, "longest_run": "Our DFT code, r²SCAN DFPT Γ-point phonons, permittivity and Born charges with their ground state (5 atoms, 256 k-points, further k-points of its own for the field's response): 26 s on 4 vCPUs (Intel Xeon 6975P-C)"}, {"method": "r²SCAN", "program": "VASP 6.6.1", "structure_from": "r²SCAN", "calculation": "the dielectric response", "qualified_as": {"refractive index": "of the electrons alone, at long wavelengths", "birefringence": "of the electrons alone, at long wavelengths; in size"}, "notes": ["VASP calculated the response to a field from finite fields, and the vibrations at Γ from displacements in r²SCAN, for the crystal as our DFT code relaxed it."], "values": {"static permittivity": 19.6, "electronic permittivity": 4.27, "refractive index": 2.07, "birefringence": 0.0}}, {"method": "r²SCAN", "program": "our DFT code", "structure_from": "r²SCAN+rVV10", "calculation": "the dielectric response", "qualified_as": {"refractive index": "of the electrons alone, at long wavelengths", "birefringence": "of the electrons alone, at long wavelengths; in size"}, "values": {"electronic permittivity": 4.24, "refractive index": 2.06, "birefringence": 0.0}, "vCPU_hours": 0.038, "longest_run": "Our DFT code, r²SCAN DFPT permittivity and Born charges with their ground state (5 atoms, 256 k-points, 256-point k-mesh for the density and further k-points of its own for the field's response): 19 s on 4 vCPUs (AMD EPYC)", "time_is_shared_with": ["r²SCAN+rVV10"]}, {"method": "r²SCAN", "program": "our DFT code", "structure_from": "r²SCAN+D4", "calculation": "the dielectric response", "qualified_as": {"refractive index": "of the electrons alone, at long wavelengths", "birefringence": "of the electrons alone, at long wavelengths; in size"}, "values": {"electronic permittivity": 4.25, "refractive index": 2.06, "birefringence": 0.0}, "vCPU_hours": 0.034, "longest_run": "Our DFT code, r²SCAN DFPT permittivity and Born charges with their ground state (5 atoms, 256 k-points, 256-point k-mesh for the density and further k-points of its own for the field's response): 18 s on 4 vCPUs (AMD EPYC)", "time_is_shared_with": ["r²SCAN+D4"]}, {"method": "r²SCAN+D3", "program": "our DFT code", "structure_from": "r²SCAN+D3", "calculation": "the dielectric response", "qualified_as": {"refractive index": "of the electrons alone, at long wavelengths", "birefringence": "of the electrons alone, at long wavelengths; in size"}, "caution": "Some of these results are doubtful; see the notes after them.", "values": {"static permittivity": 19.4, "electronic permittivity": 4.23, "refractive index": 2.06, "birefringence": 0.0}, "vCPU_hours": 0.028, "longest_run": "Our DFT code, r²SCAN+D3 DFPT Γ-point phonons, permittivity and Born charges with their ground state (5 atoms, 256 k-points, 256-point k-mesh for the density and further k-points of its own for the field's response): 25 s on 4 vCPUs (AMD EPYC)"}, {"method": "r²SCAN+D4", "program": "our DFT code", "structure_from": "r²SCAN+D4", "calculation": "the dielectric response", "values": {"static permittivity": 19.8}, "vCPU_hours": 0.034, "longest_run": "Our DFT code, r²SCAN DFPT permittivity and Born charges with their ground state (5 atoms, 256 k-points, 256-point k-mesh for the density and further k-points of its own for the field's response): 18 s on 4 vCPUs (AMD EPYC)", "time_is_shared_with": ["r²SCAN"]}, {"method": "r²SCAN+rVV10", "program": "our DFT code", "structure_from": "r²SCAN+rVV10", "calculation": "the dielectric response", "values": {"static permittivity": 19.3}, "vCPU_hours": 0.038, "longest_run": "Our DFT code, r²SCAN DFPT permittivity and Born charges with their ground state (5 atoms, 256 k-points, 256-point k-mesh for the density and further k-points of its own for the field's response): 19 s on 4 vCPUs (AMD EPYC)", "time_is_shared_with": ["r²SCAN"]}], "hybrid functionals": [{"method": "B3LYP", "program": "our DFT code", "structure_from": "B3LYP", "calculation": "the dielectric response", "qualified_as": {"refractive index": "of the electrons alone, at long wavelengths", "birefringence": "of the electrons alone, at long wavelengths; in size"}, "notes": ["Those differ slightly, which adds to the error of any difference between the runs, and can by itself fail a check."], "caution": "Some of these results are doubtful; see the notes after them.", "values": {"static permittivity": 25.3, "electronic permittivity": 4.16, "refractive index": 2.04, "birefringence": 0.0}, "vCPU_hours": 0.73, "longest_run": "Our DFT code, B3LYP DFPT Γ-point phonons with their ground state (5 atoms, 500 k-points): 2.2 min on 16 vCPUs (AMD EPYC)", "notes_on_the_results": {"notes": ["The field's k-mesh was a little too coarse. So the response is corrected by two thirds of the change that r²SCAN shows from that mesh to a converged one, since HSE06's electronic permittivity changed by about that share in our tests."]}}, {"method": "HSE06", "program": "our DFT code", "structure_from": "HSE06", "calculation": "the dielectric response", "qualified_as": {"refractive index": "of the electrons alone, at long wavelengths", "birefringence": "of the electrons alone, at long wavelengths; in size"}, "values": {"static permittivity": 20.9, "electronic permittivity": 3.99, "refractive index": 2.0, "birefringence": 0.0}, "vCPU_hours": 0.46, "longest_run": "Our DFT code, HSE06 DFPT permittivity and Born charges with their ground state (5 atoms, 5×5×5 k-mesh, 6×6×6 k-mesh for the field's response in a reduced basis, 4×4×4 k-mesh for the exact exchange in that response): 52 s on 16 vCPUs (AMD EPYC)"}, {"method": "HSE06+D3", "program": "our DFT code", "structure_from": "HSE06+D3", "calculation": "the dielectric response", "qualified_as": {"refractive index": "of the electrons alone, at long wavelengths", "birefringence": "of the electrons alone, at long wavelengths; in size"}, "values": {"static permittivity": 18.4, "electronic permittivity": 3.92, "refractive index": 1.98, "birefringence": 0.0}, "vCPU_hours": 0.42, "longest_run": "Our DFT code, HSE06 DFPT permittivity and Born charges with their ground state (5 atoms, 5×5×5 k-mesh, 6×6×6 k-mesh for the field's response in a reduced basis, 4×4×4 k-mesh for the exact exchange in that response): 47 s on 16 vCPUs (AMD EPYC)"}, {"method": "HSEsol", "program": "our DFT code", "structure_from": "HSEsol", "calculation": "the dielectric response", "qualified_as": {"refractive index": "of the electrons alone, at long wavelengths", "birefringence": "of the electrons alone, at long wavelengths; in size"}, "values": {"static permittivity": 19.1, "electronic permittivity": 3.95, "refractive index": 1.99, "birefringence": 0.0}, "vCPU_hours": 0.86, "longest_run": "Our DFT code, HSEsol DFPT Γ-point phonons with their ground state (5 atoms, 256 k-points): 2.2 min on 16 vCPUs (AMD EPYC)"}, {"method": "PBE0", "program": "our DFT code", "structure_from": "PBE0", "calculation": "the dielectric response", "qualified_as": {"refractive index": "of the electrons alone, at long wavelengths", "birefringence": "of the electrons alone, at long wavelengths; in size"}, "values": {"static permittivity": 20.8, "electronic permittivity": 3.96, "refractive index": 1.99, "birefringence": 0.0}, "vCPU_hours": 0.62, "longest_run": "Our DFT code, PBE0 DFPT Γ-point phonons with their ground state (5 atoms, 256 k-points): 65 s on 16 vCPUs (AMD EPYC)"}, {"method": "r²SCAN0", "program": "our DFT code", "structure_from": "r²SCAN0", "calculation": "the dielectric response", "qualified_as": {"refractive index": "of the electrons alone, at long wavelengths", "birefringence": "of the electrons alone, at long wavelengths; in size"}, "values": {"static permittivity": 17.9, "electronic permittivity": 3.73, "refractive index": 1.93, "birefringence": 0.0}, "vCPU_hours": 0.68, "longest_run": "Our DFT code, r²SCAN0 DFPT Γ-point phonons with their ground state (5 atoms, 256 k-points): 72 s on 16 vCPUs (AMD EPYC)"}, {"method": "r²SCANh", "program": "our DFT code", "structure_from": "r²SCANh", "calculation": "the dielectric response", "qualified_as": {"refractive index": "of the electrons alone, at long wavelengths", "birefringence": "of the electrons alone, at long wavelengths; in size"}, "values": {"static permittivity": 19.2, "electronic permittivity": 3.99, "refractive index": 2.0, "birefringence": 0.0}, "vCPU_hours": 1.0, "longest_run": "Our DFT code, r²SCANh DFPT Γ-point phonons with their ground state (5 atoms, 256 k-points): 2.8 min on 16 vCPUs (AMD EPYC)"}]}, "without_a_value": [{"methods": ["the dielectric response, on RPBE in our DFT code"], "why": "Our set-up doesn't run it: A permittivity needs an insulator, and this crystal has no gap, or almost none. That goes by its ground state in RPBE, and not by the real crystal."}, {"methods": ["the dielectric response, on revPBE in our DFT code"], "why": "Our set-up doesn't run it: A permittivity needs an insulator, and this crystal has no gap, or almost none. That goes by its ground state in revPBE, and not by the real crystal."}, {"methods": ["the dielectric response, on BLYP in our DFT code"], "why": "Our set-up doesn't run it: A permittivity needs an insulator, and this crystal has no gap, or almost none. That goes by its ground state in BLYP, and not by the real crystal."}, {"methods": ["the dielectric response, on PBE in our DFT code"], "why": "Our set-up doesn't run it: A permittivity needs an insulator, and this crystal has no gap, or almost none. That goes by its ground state in PBE, and not by the real crystal."}, {"methods": ["the dielectric response, on PBE+D3 in our DFT code"], "why": "It ran, and gave no value of this that we count. Its report says: This tool's values are printed only as calculated, and are too unsure to count as results. In PBE+D3 the gap is only 0.07 eV, which is under the limit that we set for relying on the response to a field."}], "notes_on_the_results": {"notes_on_several_methods": [{"methods": ["PBEsol", "revPBE+D3", "r²SCAN in our DFT code, on the structure from r²SCAN", "r²SCAN+D3"], "note": "The k-mesh may be coarse for the vibrations. It wasn't refined further, since a small error in their forces would change the static permittivity by under 4%."}]}}